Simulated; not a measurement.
{"formula": "CsSmS2", "space_group": "R-3m", "property": "lattice thermal conductivity", "of": {"temperature_K": 300}, "method": {"name": "the phonons' Boltzmann equation with three-phonon, four-phonon and isotope scattering, and wave-like tunnelling between branches, on forces from r²SCAN+rVV10", "program": "Our DFT code, phono3py 4.13 and FourPhonon 1.3, with our own scripts for the force constants", "known_error": "In our test of r²SCAN near 300 K on 44 crystals that are bonded in three dimensions, it lay typically 13% above single crystals' measured values and 50% above polycrystals', and one in ten was off by a factor of 2."}, "notes": ["The crystal is taken as perfectly ordered, and any mixing of its elements on one kind of site, as in a solid solution, would usually lower the conductivity, and greatly if their masses differ widely.", "The conductivity is a mean over directions, for the perfect lattice as it is at 0 K, whether or not that survives to this temperature.", "The force constants were fitted to the forces in 108 randomly displaced supercells, with Born charges found by perturbation theory in our DFT code with r²SCAN.", "The strongest bonds set the cubic forces' share, which says little of a loosely held atom.", "The carriers' medians are weighted by the heat that each mode carries, and that of the free path needn't be the product of the other two. These medians follow whichever modes still carry the heat, so more scattering can raise them.", "Branches are counted from the lowest at each wavevector.", "The phonons' mesh has 3,969 wavevectors, and a listed mode's share of the heat is that of all its equivalent wavevectors together. The modes nearest Γ also stand for the longer waves that the mesh misses, so their shares, and those of the lowest frequencies, depend on the mesh.", "Tunnelling between branches is in the conductivity, and is left out of the shares of the heat and of the medians.", "The grains' walls are taken to scatter every phonon. The values by axis within one grain include tunnelling.", "The 4f levels of Sm, which scatter phonons and hold heat in a real crystal, are left out.", "Wavevectors q are in the reciprocal axes of the conventional cell.", "Our tests of these vibrations against measurement had no crystal with a partly filled 4f shell in the core.", "The remaining notes are on the crystal's structure and ground state.", "Sm is calculated as trivalent, with its 4f electrons held in the core, so their moment and levels are left out. Its PAW file is pslibrary's, regenerated with an added f projector that was set by agreement with VASP.", "Sm's empty 4f level may really lie below the conduction band, and narrow the gap.", "The gap in r²SCAN+rVV10 is usually too narrow, unless a real 4f level lies inside it."], "caution": "Some of these results are doubtful; see the notes after them.", "structure": {"cell": {"a": 4.146, "c": 24.129}, "sites": [["Cs", "3a", 0, 0, 0], ["Sm", "3b", 0, 0, 0.5], ["S", "6c", 0, 0, 0.2288]], "relaxed_in": "r²SCAN+rVV10", "starting_structure": "a calculated one from the Materials Project"}, "values": {"conductivity_W_per_m_K": 3.6, "conductivity_by_axis_W_per_m_K": {"a": 4.0, "b": 4.0, "c": 2.7}, "isotopically_pure_conductivity_W_per_m_K": 3.7, "conductivity_in_100_nm_grains_W_per_m_K": 2.6, "conductivity_by_axis_within_one_100_nm_grain_W_per_m_K": {"a": 3.0, "b": 3.0, "c": 1.7}, "frequency_below_which_heat_is_carried_in_100_nm_grains_cm-1": {"50%": 58, "90%": 118}, "percent_of_heat_by_the_lowest_three_branches_in_100_nm_grains": 56, "lattice_thermal_diffusivity_mm2_per_s": 2.7, "isochoric_heat_capacity_MJ_per_m3_K": 1.31, "heat_carriers": {"median_free_path_nm": 24, "median_speed_km_per_s": 1.9, "median_lifetime_ps": 13, "percent_of_heat_capacity_that_carries_half_the_heat": 3.0}, "frequency_below_which_heat_is_carried_cm-1": {"50%": 49, "90%": 109}, "percent_of_heat_by_frequency_cm-1": {"0 to 20": 14, "20 to 40": 24, "40 to 60": 24, "60 to 80": 13, "80 to 100": 10, "100 to 120": 7, "120 to 140": 2, "140 to 160": 0, "160 to 180": 0, "over 180": 5}, "percent_of_heat_by_branch": {"1": 24, "2": 22, "3": 18, "4": 6, "5": 18, "6": 7, "7 to 12": 5}, "modes_that_carry_the_most_heat": [{"branch": 3, "at": "q = (1/21, 0, 0)", "equivalent_wavevectors": 6, "frequency_cm-1": 19, "speed_km_per_s": 4.2, "lifetime_ps": 67, "percent_of_heat": 3.1}, {"branch": 2, "at": "q = (1/21, 0, 1/3)", "equivalent_wavevectors": 6, "frequency_cm-1": 16, "speed_km_per_s": 2.5, "lifetime_ps": 140, "percent_of_heat": 2.2}, {"branch": 1, "at": "q = (0, 1/21, 1/3)", "equivalent_wavevectors": 6, "frequency_cm-1": 16, "speed_km_per_s": 2.5, "lifetime_ps": 130, "percent_of_heat": 2.1}, {"branch": 3, "at": "q = (0, 0, 1/3)", "equivalent_wavevectors": 2, "frequency_cm-1": 19, "speed_km_per_s": 4.2, "lifetime_ps": 110, "percent_of_heat": 2.0}, {"branch": 2, "at": "q = (1/21, 0, 0)", "equivalent_wavevectors": 6, "frequency_cm-1": 11, "speed_km_per_s": 2.5, "lifetime_ps": 86, "percent_of_heat": 1.5}, {"branch": 1, "at": "q = (1/21, 0, 1/3)", "equivalent_wavevectors": 6, "frequency_cm-1": 13, "speed_km_per_s": 1.9, "lifetime_ps": 140, "percent_of_heat": 1.3}, {"branch": 3, "at": "q = (0, 1/21, 1/3)", "equivalent_wavevectors": 6, "frequency_cm-1": 25, "speed_km_per_s": 3.8, "lifetime_ps": 36, "percent_of_heat": 1.3}, {"branch": 1, "at": "q = (1/21, 1/21, 1/3)", "equivalent_wavevectors": 12, "frequency_cm-1": 20, "speed_km_per_s": 2.5, "lifetime_ps": 45, "percent_of_heat": 1.1}], "heat_capacity_weighted_anharmonic_linewidth_percent_of_frequency": 1.7, "cubic_forces_at_classical_thermal_displacements_percent_of_harmonic": 21, "four_phonon_percent_of_heat_carrying_phonons_scattering": 12, "tunnelling_percent_of_conductivity": 2}, "ground_state": {"method": "r²SCAN+rVV10", "program": "our DFT code", "energy_above_hull_meV_per_atom": 0, "magnetic_order_without_4f_moments": "none"}, "notes_on_the_results": {"notes": ["The conductivity would be 18% higher without four-phonon scattering, and 5% lower in the relaxation-time approximation.", "Our own correction for the longest sound waves, which phono3py's mesh samples poorly, gives 7% of the conductivity.", "By the fitted force constants, the lowest optical mode at Γ is 59 cm⁻¹, moving the atoms mostly perpendicular to c, with 61% of its kinetic energy on Cs and 34% on Sm; and the lowest mode of the waves that double the cell, at q = (0, 0, 3/2), is 39 cm⁻¹, moving the atoms mostly perpendicular to c, with 78% of its kinetic energy on Sm and 22% on S. Under 40 cm⁻¹ the fit can be off by tens of cm⁻¹, and can hide a weak instability. A mode can be low because its atoms are heavy, so these shares needn't show which atom is held most loosely.", "A separate calculation of its harmonic spectrum, by frozen waves, found no imaginary mode at its own wavevectors."]}, "run_times": {"this_property": ["Drawing of randomly displaced supercells: 1 s on 4 vCPUs (Intel Xeon).", "Our DFT code, r²SCAN+rVV10 single point, 60 runs: from 5 s (32 atoms, 6 k-points) to 20 s (32 atoms, 24 k-points) on 16 vCPUs (AMD EPYC), summing to 10 min.", "Our DFT code, r²SCAN+rVV10 single point, 52 runs: from 8 s (16 atoms, 2×2×2 k-mesh) to 19 s (24 atoms, 2×2×2 k-mesh) on 4 vCPUs (AMD EPYC), summing to 11 min.", "Our DFT code, r²SCAN DFPT permittivity and Born charges with their ground state (4 atoms, 196 k-points, 256-point k-mesh for the field's response in a reduced basis, 672-point k-mesh for the sum of the electric susceptibility): 98 s on 4 vCPUs (AMD EPYC).", "phono3py and FourPhonon, phonon Boltzmann transport with three-phonon scattering and randomly sampled four-phonon processes, after a fit of force constants to given forces (4 atoms, 3,969 three-phonon q-points): 5.9 min on 16 vCPUs (AMD EPYC).", "Together these used 5.0 vCPU-hours."]}}